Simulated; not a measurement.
{"formula": "C38H34N6O2", "space_group": "P-1", "property": "Bader charges", "method": {"name": "r²SCAN+rVV10, with Bader's analysis of the density", "program": "our DFT code", "known_error": "In our tests on over 100 crystals, our DFT code's and VASP's mean charges of an element differed by 0.01 e in the median, and by about 0.3 e at most, in perchlorates, where our DFT code's match a calculation with all the electrons."}, "notes": ["Sites are numbered by element in the order of the structure's list, and are given only where an element's atoms differ by 0.05 e or more.", "A Bader charge is not an oxidation state: in a salt it's usually smaller, and in an alloy it also counts how the atoms share the space.", "Our own script averages the atoms' charges, and gives any maximum of the density on a bond between two like atoms of a non-metal or metalloid to those atoms."], "caution": "The crystal's structure or ground state is in some doubt; see the notes after the results.", "values": {"mean_charges_e": {"C": 0.18, "H": 0.11, "O": -1.19, "N": -1.35}, "charges_of_unlike_sites_e": {"C1": -0.03, "C2": -0.04, "C3": -0.05, "C4": 0.32, "C5": -0.03, "C6": 0.43, "C7": 0.88, "C8": -0.05, "C9": -0.04, "C10": 0.51, "C11": 0.03, "C12": 0.45, "C13": 0.23, "C14": -0.05, "C15": 0.01, "C16": 0.88, "C17": -0.04, "C18": 0.02, "C19": 0.03, "H1": 0.06, "H2": 0.08, "H3": 0.04, "H4": 0.18, "H5": 0.07, "H6": 0.11, "H7": 0.0, "H8": 0.03, "H9": 0.05, "H10": 0.07, "H11": 0.11, "H12": 0.01, "H13": 0.06, "H14": 0.17, "H15": 0.61, "H16": 0.05, "H17": 0.1}, "mean_basin_volumes_Å3": {"C": 10.3, "H": 6.2, "O": 16.3, "N": 18.9}}, "structure": {"cell": {"a": 9.214, "b": 9.127, "c": 9.405, "alpha": 103.16, "beta": 90.52, "gamma": 94.2}, "sites": [["C", "2i", 0.0026, 0.3009, 0.2447], ["C", "2i", 0.0089, 0.4578, 0.2807], ["C", "2i", 0.1087, 0.227, 0.3017], ["C", "2i", 0.1139, 0.7948, 0.8553], ["C", "2i", 0.1204, 0.54, 0.3721], ["C", "2i", 0.2081, 0.6442, 0.0137], ["C", "2i", 0.2236, 0.2138, 0.8456], ["C", "2i", 0.2214, 0.3094, 0.3909], ["C", "2i", 0.2274, 0.4663, 0.4263], ["C", "2i", 0.2105, 0.9538, 0.4993], ["C", "2i", 0.3131, 0.5621, 0.0549], ["C", "2i", 0.3481, 0.6864, 0.8176], ["C", "2i", 0.3676, 0.1778, 0.8262], ["C", "2i", 0.3677, 0.0578, 0.0388], ["C", "2i", 0.4347, 0.0872, 0.9132], ["C", "2i", 0.4417, 0.2217, 0.713], ["C", "2i", 0.4309, 0.973, 0.1233], ["C", "2i", 0.4423, 0.5411, 0.9772], ["C", "2i", 0.4558, 0.6049, 0.8546], ["H", "2i", 0.0728, 0.4818, 0.7606], ["H", "2i", 0.0662, 0.8536, 0.9563], ["H", "2i", 0.1025, 0.1043, 0.2756], ["H", "2i", 0.1072, 0.6646, 0.0706], ["H", "2i", 0.1229, 0.6618, 0.4028], ["H", "2i", 0.1678, 0.8775, 0.8021], ["H", "2i", 0.1454, 0.894, 0.402], ["H", "2i", 0.1381, 1.0183, 0.5765], ["H", "2i", 0.2652, 0.1053, 0.0711], ["H", "2i", 0.3049, 0.2525, 0.4339], ["H", "2i", 0.2922, 0.5164, 0.1498], ["H", "2i", 0.2915, 0.0332, 0.4673], ["H", "2i", 0.3153, 0.5306, 0.4959], ["H", "2i", 0.3539, 0.7417, 0.7273], ["H", "2i", 0.3554, 0.8104, 0.5058], ["H", "2i", 0.3768, 0.9541, 0.2203], ["H", "2i", 0.4492, 0.406, 0.2125], ["O", "2i", 0.2776, 0.853, 0.5687], ["N", "2i", 0.1025, 0.2417, 0.8633], ["N", "2i", 0.227, 0.7063, 0.897], ["N", "2i", 0.5083, 0.2601, 0.6211]], "relaxed_in": "r²SCAN+rVV10", "starting_structure": "a measured one from the Crystallography Open Database"}, "ground_state": {"method": "r²SCAN+rVV10", "program": "our DFT code", "energy_above_hull_meV_per_atom": 233, "magnetic_order": "none"}, "notes_on_the_results": {"notes": ["The basins leave out 2% of the cell, where the density is under 0.001 electrons per bohr³.", "The remaining notes are on the crystal's structure and ground state.", "Its volume ends 5% smaller than in the measured structure from which it began. The calculation leaves out thermal and zero-point expansion.", "In our tests on crystals of molecules, so narrow a gap in r²SCAN+rVV10 was typically 25 to 40% narrower than HSE06's, which may itself be too narrow."]}, "run_times": {"this_property": ["Our DFT code, r²SCAN+rVV10 single point with Bader charges (80 atoms, 48 k-points): 50 s on 16 vCPUs (Intel Xeon)."]}}